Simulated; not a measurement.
{"property": "core-level binding energies and their shifts (XPS)", "surface": "bare monoclinic HfO₂(001)", "species": "EtOH (ethanol), after a reaction on the surface. It is split into C2H5O (bonded to the surface's Hf) and H (bonded to the surface's O). Within the adsorbate 1 O–H bond opened. Within the slab 1 Hf–O bond opened.", "structure_from": "r²SCAN+rVV10 in our DFT code relaxed it, after a search with a learned potential. That search was for the whole adsorbate and met this product on the way, so other products may lie lower, and the barrier to it wasn't calculated. In that functional it lies at -2.78 eV from the clean slab and the free adsorbate.", "series": ["Core levels of the products of the adsorption of water and the alcohols, ROH, on bare monoclinic HfO₂(001), changing the group R", "Core levels of the products of the adsorption of ethyl compounds, EtX, on bare monoclinic HfO₂(001), changing the head group X", "Core levels of the products of the adsorption of EtOH on bare HfO₂, changing its form and face", "Core levels of the products of the adsorption of EtOH on monoclinic HfO₂(001), changing how the surface is ended"], "slab": "The slab was cut from the bulk crystal, with 4 trilayers, of which the lowest is held. Its back is bare and relaxed. Here its cell has 65 O, 32 Hf, 2 C and 6 H in all, on 1.06 nm², which makes 0.95 of the added species per nm². The clean face is metastable, as a rearranged form of a slab of 96 atoms lies about 0.4 eV lower in r²SCAN+rVV10.", "definition": "A binding energy is the energy that takes one electron out of that atom's core shell, with the other electrons relaxed and the nuclei held, as in the main line of an X-ray photoelectron spectrum (XPS). It counts from the clean face's vacuum level, with the substrate's own lines held where they are on the clean face, as spectra are aligned in practice. A measured spectrum counts from the sample's Fermi level, and so lies several eV lower, so it's the distances between the lines here, the substrate's included, that compare with one. A shift is this line less the other, so that a positive one is a higher binding energy. Its initial-state part is the change in the depth of the shell's Kohn–Sham level without a hole, and its final-state part is the rest, which is negative where the hole is better screened. Satellites, multiplets and vibrations are left out.", "method": "Plane-wave PAW DFT in VASP 6.6.1, in r²SCAN, HSE06 and PBEsol, all on that one structure, with a cutoff of 450 eV, real-space projectors, Gaussian smearing of 0.05 eV, the Γ point, and the Coulomb kernel cut off across the vacuum. The PAW files are O, Hf_sv_GW, C and H. Each energy is the difference of two self-consistent total energies, with and without the hole (ΔSCF). The hole is spherical and has no spin, and the rest of the core is frozen. The runs have no spin. The electron leaves the slab. Our own classical correction turns the thin slab, with a hole in every cell, into a thick solid with one hole. It treats the hole as a charge in a layered dielectric (after Komsa and Pasquarello, Phys. Rev. Lett. 110, 095505, 2013), whose permittivity is the slab's own answer to a field in r²SCAN. With a hole the bands' fillings are held, with few or no empty bands, so VASP's warnings of too few bands and of their order are expected. The energy is minimised until a step gains under 3 meV, or for at most 16 steps (twice, if those still gain over 30), in PBEsol from the ground state's orbitals, and then in each other functional from the last one's. That aims at the state which grows out of the ground state, though where the hole pulls an empty level down, electrons can drift into it. Charges are Bader's, from critic2, and count the hole's own. They're only a rough guide to a shift, since a hole makes its atom's basin swell, and the border between two atoms of one element moves easily. So a species' gain of Bader electrons overstates what the hole draws from the slab, most of all where its atom is bonded to the surface. A bond here is a distance within about 0.4 Å of the sum of two covalent radii.", "scale": "The calculation gives only differences, so each functional is made to match one measured line of each element, which no shift depends on: O 1s at 539.9 eV in H2O gas (as given by Ozaki et al., 2016); C 1s at 290.84 eV in CH4 gas (as given by Wang and Chong, 2025); Hf 4f7/2 at 14.2 eV from the Fermi level in hafnium (as given by the X-Ray Data Booklet), with HSE06 made to match r²SCAN on HfCl4 gas instead. ", "known_errors": "Our lab check was on OH, water and small molecules on oxides, half of them on TiO₂. r²SCAN missed 14 measured shifts between two lines of one element in one sample by 0.30 eV on average, or 11% of their mean size (HSE06 by 0.31 eV and PBEsol by 0.29 eV), and by 1.1 at most, and had the right sign in 14 of the 14 of 0.2 eV or more. It missed 4 distances between lines of unlike elements by 0.34 eV on average, or 0.16% (HSE06 by 0.26 eV and PBEsol by 0.53 eV), and by 0.5 at most. That met our own marks. It had no case like this one, with such a species on this sort of substrate, so these values' errors may be larger. A transition metal's own line in a compound is less sure: r²SCAN missed 6 measured shifts of Ti, Cr, Fe and Co between gases by 0.45 eV on average, or 18% (HSE06 by 0.30 eV). The scale of Hf is set in a metallic crystal, and carries over to other materials less well. On such scales r²SCAN's binding energies of gases were off from measurements by -0.1 to +0.1 eV for Sn, -1.2 to -0.3 eV for Ti, -1.1 to -0.3 eV for Cr, +0.3 to +0.4 eV for Fe and +0.2 to +0.9 eV for Co (at most 0.3%), and no other element was tested. A distance between such a line and another element's has that error too, and shifts between like compounds should be surer. On the molecules by which we chose the PAW files, r²SCAN's shifts differed on average from those of all-electron PySCF, whose whole core relaxes, by 0.03 eV for O (2%; 8 molecules; 0.05 eV in the final-state part alone), 0.05 eV for C (1%; 10 molecules; 0.03 eV in the final-state part alone) and 0.04 eV for Hf (2%; 3 molecules; 0.25 eV in the final-state part alone). In tests on a few insulators and semiconductors, a line moved by 0.03 eV on average and 0.16 at most with the holes twice as far apart, at the same coverage (21 holes, in PBEsol); by 0.03 eV on average and 0.10 at most with a thicker slab (9 holes, in PBEsol); by 0.01 eV on average and 0.08 at most with a finer k-mesh (15 holes, in PBEsol); by 0.03 eV on average and 0.13 at most with a cutoff of 600 eV and exact projectors (9 holes, in r²SCAN). Between our thin slabs of one compound, the distance of the substrate's own lines from each other varies by up to about 0.4 eV (0.7 in SrTiO₃). No shift of a surface species from a free molecule was checked against measurements, and such a one also has the error of the face's vacuum level. The lines are for this coverage, and include the field of the species in the other cells. In three PBEsol tests outside metals, a quarter of the coverage moved a line by 0.14 to 0.37 eV, or 14 to 27% of the species' change to the vacuum level. A line also depends on its structure: bonds 0.02 Å shorter moved one molecule's Hf 4f by 0.22 eV.", "substrate": {"about": "Its own lines are of a hole on one atom near the clean slab's middle, which is only 5 Å under its outermost atoms, moved by their initial-state shifts to the mean of that element's atoms there.", "binding_energy_eV": {"Hf 4f7/2": {"r²SCAN": 22.11, "HSE06": 22.1, "PBEsol": 21.76}, "O 1s": {"r²SCAN": 536.05, "HSE06": 536.04, "PBEsol": 536.18}}, "standard_deviation_of_those_atoms'_levels_in_r²SCAN_eV": {"Hf": 0.02, "O": 0.19}, "electronic_permittivity_in_the_slab's_middle_in_r²SCAN": 4.2, "change_of_the_vacuum_level_from_the_clean_face's_in_r²SCAN_eV": -0.3}, "lines": [{"line": "O 1s", "atom": "O1", "which_is": "O in C2H5O, bonded to C, and to 2 Hf of the surface", "atoms_like_it_with_itself": 1, "bond_lengths_ang": {"C": [1.44], "surface Hf": [2.06, 2.2]}, "height_over_the_clean_face's_outermost_heavy_atom_ang": 0.1, "binding_energy_eV": {"r²SCAN": 537.24, "HSE06": 537.23, "PBEsol": 537.35}, "shifts": [{"from": "the substrate's own line", "eV": {"r²SCAN": 1.19, "HSE06": 1.18, "PBEsol": 1.17}, "initial-state_part_in_r²SCAN_eV": 0.57, "final-state_part_in_r²SCAN_eV": 0.62}, {"from": "free EtOH's O bonded to H and C", "eV": {"r²SCAN": -1.53, "HSE06": -1.53, "PBEsol": -1.48}, "initial-state_part_in_r²SCAN_eV": 1.18, "final-state_part_in_r²SCAN_eV": -2.71}], "in_r²SCAN": {"bader_charge_without_and_with_the_hole_e": [-1.24, -0.74], "species'_gain_of_bader_electrons_with_the_hole": 0.29, "correction_for_the_hole's_images_already_included_eV": 3.08}}, {"line": "C 1s", "atom": "C2", "which_is": "C in C2H5O, bonded to 2 H, O and C", "atoms_like_it_with_itself": 1, "bond_lengths_ang": {"H": [1.09, 1.09], "O": [1.44], "C": [1.51]}, "height_over_the_clean_face's_outermost_heavy_atom_ang": 1.5, "binding_energy_eV": {"r²SCAN": 291.79, "HSE06": 291.83, "PBEsol": 291.76}, "shifts": [{"from": "free EtOH's C bonded to 2 H, O and C", "eV": {"r²SCAN": -0.55, "HSE06": -0.55, "PBEsol": -0.6}, "initial-state_part_in_r²SCAN_eV": 0.95, "final-state_part_in_r²SCAN_eV": -1.5}], "in_r²SCAN": {"bader_charge_without_and_with_the_hole_e": [0.47, -0.59], "species'_gain_of_bader_electrons_with_the_hole": 0.18, "correction_for_the_hole's_images_already_included_eV": 3.3}}, {"line": "C 1s", "atom": "C3", "which_is": "C in C2H5O, bonded to 3 H and C", "atoms_like_it_with_itself": 1, "bond_lengths_ang": {"H": [1.09, 1.09, 1.1], "C": [1.51]}, "height_over_the_clean_face's_outermost_heavy_atom_ang": 2.3, "binding_energy_eV": {"r²SCAN": 290.29, "HSE06": 290.29, "PBEsol": 290.28}, "shifts": [{"from": "free EtOH's C bonded to 3 H and C", "eV": {"r²SCAN": -0.45, "HSE06": -0.45, "PBEsol": -0.49}, "initial-state_part_in_r²SCAN_eV": 0.82, "final-state_part_in_r²SCAN_eV": -1.27}], "in_r²SCAN": {"bader_charge_without_and_with_the_hole_e": [0.02, -1.11], "species'_gain_of_bader_electrons_with_the_hole": 0.13, "correction_for_the_hole's_images_already_included_eV": 3.47}}, {"line": "Hf 4f7/2", "atom": "Hf4", "which_is": "surface Hf bonded to 5 O, and to O of the species", "atoms_like_it_with_itself": 2, "bond_lengths_ang": {"O": [2.03, 2.04, 2.11, 2.12, 2.23], "species O": [2.2]}, "height_over_the_clean_face's_outermost_heavy_atom_ang": -0.9, "binding_energy_eV": {"r²SCAN": 22.15, "HSE06": 22.15, "PBEsol": 21.81}, "shifts": [{"from": "the substrate's own line", "eV": {"r²SCAN": 0.04, "HSE06": 0.05, "PBEsol": 0.05}, "initial-state_part_in_r²SCAN_eV": -0.1, "final-state_part_in_r²SCAN_eV": 0.14}], "in_r²SCAN": {"bader_charge_without_and_with_the_hole_e": [2.64, 2.78], "range_of_the_like_atoms'_initial-state_shifts_from_this_one_eV": [0.0, 0.06], "correction_for_the_hole's_images_already_included_eV": 2.9}}, {"line": "O 1s", "atom": "O5", "which_is": "surface O bonded to H and Hf", "atoms_like_it_with_itself": 1, "bond_lengths_ang": {"H": [0.96], "Hf": [1.95]}, "height_over_the_clean_face's_outermost_heavy_atom_ang": 0.5, "binding_energy_eV": {"r²SCAN": 536.69, "HSE06": 536.65, "PBEsol": 536.71}, "shifts": [{"from": "the substrate's own line", "eV": {"r²SCAN": 0.64, "HSE06": 0.6, "PBEsol": 0.53}, "initial-state_part_in_r²SCAN_eV": -0.33, "final-state_part_in_r²SCAN_eV": 0.97}], "in_r²SCAN": {"bader_charge_without_and_with_the_hole_e": [-1.32, -0.79], "correction_for_the_hole's_images_already_included_eV": 3.05}}], "agreement_of_the_functionals": {"shifts_whose_sign_they_agree_on": 5, "shifts_whose_sign_they_disagree_on": 0, "other_shifts_within_0.1_eV_of_zero_in_one_or_more": 1, "their_mean_span": "0.05 eV, or 6% of the shifts' mean size"}, "clean_face's_top_atoms'_binding_energies_in_r²SCAN_eV": ["O bonded to 2 Hf, 0.3 Å deep: 535.15", "Hf bonded to 5 O, 0.9 Å deep: 22.14", "Hf bonded to 6 O, 1.1 Å deep: 21.97", "O bonded to 3 Hf, 1.7 Å deep: 536.33", "O bonded to 4 Hf, 2.0 Å deep: 536.36", "O bonded to 4 Hf, 2.6 Å deep: 536.13"], "structure": {"about": "In Å, with z along the outward normal. The atoms with lines are numbered, and the rest of the species and the slab's nearest atoms follow.", "cell_ang": [[10.179, 0.0, 0.0], [0.0, 10.368, 0.0], [0.0, 0.0, 24.0]], "atoms": ["O1 0.00 0.00 0.00", "C2 -0.31 0.06 1.41", "C3 0.96 0.12 2.22", "Hf4 1.47 1.32 -0.97", "O5 -3.34 0.21 0.43", "H 1.51 1.04 2.00", "H 1.60 -0.73 2.01", "H 0.72 0.14 3.28", "H -0.89 -0.83 1.67", "H -0.95 0.93 1.57", "H -3.53 -0.68 0.73", "Hf -3.81 1.54 -0.91", "O 0.36 2.79 -0.10", "O 2.75 2.71 -1.73", "Hf -0.38 -1.54 -1.32", "O 3.18 0.17 -0.49", "O 0.96 -0.23 -2.33", "O 0.42 2.30 -2.67", "O -4.31 -0.07 -2.19", "O 0.50 -2.88 -0.13", "O 5.47 -2.50 -0.09", "O -4.92 2.85 -0.02", "O -1.49 -0.42 -2.94", "Hf 4.34 -1.22 -1.26", "O -2.33 2.63 -1.63", "Hf 1.92 3.47 -3.54", "Hf -0.30 0.86 -3.93", "O -2.19 -2.41 -1.60", "Hf -0.85 3.94 -1.17"]}, "run_times": ["the ground state of a slab in VASP, in PBEsol and then r²SCAN and then HSE06, with its answer to a field (105 atoms): 1,696 s on 16 vCPUs (AMD EPYC).", "a core hole of a slab in VASP, in PBEsol and then r²SCAN and then HSE06, 5 runs (105 atoms): 1,125 to 1,462 s each on 16 vCPUs (AMD EPYC)."]}